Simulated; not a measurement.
{"formula": "Cd3ZnS4", "space_group": "P-43m", "property": "point defect", "of": {"defect": "interstitial Cd"}, "method": {"name": "HSE06 supercell at one k-point, with the atoms held where r²SCAN left them after a search in PBEsol, and corrected for its size", "program": "VASP 6.6.1, with our DFT code for the band gap and the permittivities, and pydefect 0.10.1 for the correction", "known_error": "This sort of defect wasn't checked systematically, but donors' levels deeper than 0.1 eV were 0.3 eV from measured ones on average, and anion vacancies' 0.5 eV."}, "notes": ["Charges from +2 to 0 were calculated, in a supercell of 48 atoms whose images lie 10.0 Å apart. There, at one mean-value k-point, away from Γ, VASP relaxed seven defect structures with PBEsol, and then, with r²SCAN, the best at each charge that the defect held. A relaxation stops, often at its first step in the second functional, once it is predicted to gain under 4 meV more in the first or 8 meV in the second, and that gain is counted. One that runs out of steps may have up to 50 meV left. The size correction (after Kumagai and Oba) uses a static permittivity of 9.1.", "Only its likeliest places were calculated, so a lower one may have been missed. Only the nearest neighbours are listed, so longer bonds may be left out.", "The remaining notes are on the crystal's structure and ground state.", "The gap in r²SCAN is typically 20 to 30% too narrow, by our tests."], "caution": "Some of these results are doubtful; see the notes after them.", "structure": {"cell": {"a": 5.753}, "sites": [["Cd", "3c", 0, 0.5, 0.5], ["Zn", "1a", 0, 0, 0], ["S", "4e", 0.2365, 0.2365, 0.2365]], "relaxed_in": "r²SCAN", "starting_structure": "a calculated one from the Materials Project"}, "values": {"host_band_gap_eV": 2.33, "stable_charges": null, "transition_levels": [{"charges": "+2/0", "above_valence_band_eV": null, "below_conduction_band_eV": null}]}, "ground_state": {"method": "r²SCAN", "program": "our DFT code", "energy_above_hull_meV_per_atom": 13, "magnetic_order": "none"}, "notes_on_the_results": {"notes": ["VASP then ran HSE06 on two of the defect's structures and on the perfect cell, with the atoms held. Those are the states that were stable in r²SCAN or might become so, and the hybrid hasn't tested any other charge. The valence-band top is the perfect cell's highest level, moved by r²SCAN's step from its k-point to the true top, and the gap of 2.3 eV is HSE06's by our DFT code.", "As the Fermi level rises through the gap, the defect's charge seems to go from +2 to 0. (+2/0) isn't settled: at a charge of +1, the search for a trapped electron found only one that has at most a quarter of its orbital on any one atom, and whose depth this method can't give. Whatever that state's energy, the charges +2 and 0 cross 2.20 eV above the valence-band top and 0.14 eV below the conduction-band bottom. The charge of 0 may not be stable at all, since the state at a charge of +1 may lie lower. No negative state was found to be stable in the gap.", "Counting from the valence-band top, the study from r²SCAN's energies, in the same gap, has (+2/0) unsettled at 2.05 eV.", "At a charge of +2, it has 4 S at 2.51 Å and 2 Zn at 3.04 Å. At a charge of 0, it has 4 S at 2.85 Å and 6 Cd at 2.89 to 2.95 Å.", "No run was made at a negative charge, since the search stops where PBEsol shows no level of the defect's own for more electrons, so such a state isn't ruled out."]}, "run_times": {"this_property": ["Our DFT code, r²SCAN single point (8 atoms, 54 k-points): 11 s on 4 vCPUs (Intel Xeon).", "Our DFT code, HSE06 single point (8 atoms, 54 k-points): 15 s on 16 vCPUs (AMD EPYC).", "Our DFT code, r²SCAN single point with band energies (8 atoms, 5×5×5 k-mesh, bands at 4 k-points): 6 s on 4 vCPUs (AMD EPYC).", "Our DFT code, r²SCAN DFPT Γ-point phonons, permittivity and Born charges with their ground state (8 atoms, 5×5×5 k-mesh, further k-points of its own for the field's response): 21 s on 16 vCPUs (AMD EPYC).", "pydefect, finite-size charge corrections, 14 runs: 2 to 3 s each on 4 vCPUs, summing to 31 s.", "Its runs, timed or not, include those on the perfect crystal, and the semilocal search for the defect's structures."]}}